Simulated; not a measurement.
{"formula": "LaGa", "space_group": "Cmcm", "property": "surface energy and work function", "of": {"face": "(0 1 0)", "termination": "La, with Ga at 0.82 Å beneath it as cut"}, "method": {"name": "r²SCAN on a slab", "program": "dft", "known_error": "In our r²SCAN tests on four faces of Fe and Ni, work functions were 0.25 to 1.0 eV too low, and Fe's mean surface energy matched measurement; other magnets' are untested."}, "notes": ["The slab was started in the crystal's magnetic order, and no other was tried at the face.", "The surface stress is rough: in our test on one face of a metal, it went from 0.8 to 1.9 N/m with the mesh and the thickness.", "The cut breaks 20.5 La–La (4.04 Å) and 10.2 La–Ga (3.37 Å) bonds per nm², for the two new faces together.", "The slab is bare and stoichiometric. A learned potential (PET-OMat) chose its cut and starting positions, from which r²SCAN relaxed it. A reconstruction may have been missed, and no other thickness was tried."], "caution": "The crystal's structure or ground state is in some doubt; see the notes after the results.", "values": {"surface_energy_J_per_m2": 0.55, "work_function_eV": 2.5, "tensile_surface_stress_averaged_over_directions_N_per_m": 1.0, "outer_atoms_move_out_from_slab_middle_A": {"La": -0.07}}, "structure": {"cell": {"a": 4.599, "b": 11.481, "c": 4.249}, "sites": [["La", "4c", 0, 0.1389, 0.25], ["Ga", "4c", 0, 0.4328, 0.25]], "relaxed_in": "r²SCAN", "starting_structure": "a calculated one from the Materials Project", "slab": {"atoms": 12, "thickness_A": 17.2, "surface_cell": {"a": 4.25, "b": 4.6, "gamma": 90.0}}}, "ground_state": {"method": "r²SCAN", "program": "dft", "energy_above_hull_meV_per_atom": 0, "magnetic_order": "ferromagnetic", "kind_of_order_is_decided_in_this_method": false}, "notes_on_the_results": {"notes": ["The remaining notes are on the crystal's structure and ground state.", "Learned potentials relaxed some other structures of this formula and put them higher, and DFT didn't calculate them, so one may still be lower.", "DFT often gives a metal weak moments that the real one lacks, so this one's may not be real."]}, "run_times": {"this_property": ["The learned potential PET-OMat, first guess at the structure, which DFT may not use (4 atoms): 10 s on 4 vCPUs (AMD EPYC).", "The learned potential PET-OMat, screening and relaxations of candidate slabs, 3 runs (at most 96 atoms): from 25 s (1 face) to 91 s (12 faces) on 16 vCPUs (AMD EPYC), summing to 2.5 min.", "r²SCAN relaxation in a fixed cell, 3 runs (12 atoms, spin-polarised, cell with vacuum): from 43 s (72 k-points, 4 steps) to 55 s (54 k-points, 5 steps) on 16 vCPUs (AMD EPYC), summing to 2.5 min.", "r²SCAN single point, 6 runs (spin-polarised): from 21 s (4 atoms, 1,872 k-points) to 73 s (12 atoms, 144 k-points, cell with vacuum) on 16 vCPUs (AMD EPYC), summing to 4.8 min.", "Together these used 2.6 vCPU-hours.", "These runs were for 3 cuts of its faces together."]}}